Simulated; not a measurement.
{"material": "amorphous SiO₂/largely crystalline HfO₂ with an oxide layer of 75% Sc and 25% V", "family": "dipole layers between amorphous silica and largely crystalline hafnia", "design": {"dopant": "V", "codopant": "Sc", "share": 75}, "added_cations_1e14_per_cm2": {"Sc": 5.44, "V": 1.81}, "method": "Learned potentials made this structure. NEP89 quenched the two films, and PET-MAD relaxed them, and then, with every mass set to 25 u, melted the middle of the stack at 5000 K, held it at 3200 K for 4.5 ps, cooled it to 1400 K in 9 ps and then to 100 K, and relaxed it. r²SCAN at 500 eV (PAW, Γ point, dipole correction) then relaxed it for up to 12 steps, towards 0.12 eV/Å. Atoms tagged 0 stayed where the potentials put them, and those tagged 2 moved as one body. The undoped stacks' and crystalline oxides' values were calculated beforehand in the DFT code, with the same PAW files. A threshold shift is the vacuum step of a blank, which is the same stack with a layer of HfO₂, less this stack's.", "check_against_measurements": "This method missed its check: for six elements, differences between mean shifts were 0.32 V off, where 0.25 was allowed and predicting no change gives 0.44. That supports a large change's direction, and not its size. The other quantities are unchecked. Measured with Sc alone, in other stacks: −0.05 V for a whole film of its oxide, with fixed charge taken out (Adachi et al., ECS Transactions 11(4), 157, 2007). No measured shift was compared for V.", "limits": "There is no silicon channel, gate metal or fixed charge, and the layer was put at the interface by hand. The potentials have no explicit long-range electrostatics. PET-MAD's energies favour large dipoles more than r²SCAN's do, so it probably exaggerates differences between layers. The slab's free faces can set its gap. The melt's height is fixed by an assumed volume for each oxide, which the added thickness mostly repeats.", "note": "This is one small glass. Its step scatters from glass to glass by 0.6 to 1.2 V, depending on the layer, so only the mean of many is a prediction. A state's shares are as the DFT code divides it among the atoms, and another division would give other shares.", "zero_of_the_shifts": "The blank only adds HfO₂ to HfO₂, which should shift nothing, yet its vacuum step lies 0.26 ± 0.05 V from that of the stack with no layer, for an unknown cause. So the zero of these shifts is unsure by about that much, and those from the blank were mostly more negative than the measured ones. This layer's mean shift is negative from the blank and positive from the stack with no layer, so the calculation doesn't show which way it moves a threshold.", "threshold_shift_of_all_cells_V": {"mean": -0.195, "standard_error": 0.083, "cells": 126, "mean_from_the_stack_with_no_layer": 0.074}, "r2SCAN": {"vacuum_step_hafnia_less_silica_eV": -1.021, "slab_gap_eV": 2.397, "highest_filled_state_shares": {"O": 0.94, "Si": 0.01, "Hf": 0.03, "V": 0.0, "Sc": 0.02}, "lowest_empty_state_shares": {"O": 0.26, "Si": 0.0, "Hf": 0.03, "V": 0.69, "Sc": 0.01}, "threshold_shift_V": -0.982, "largest_force_left_eV_per_angstrom": 0.103, "dopants": {"Sc": {"effective_coordination_number": 5.33, "oxygen_bond_angstrom": 2.094, "share_of_its_oxygens_on_Si": 0.39, "share_of_its_oxygens_on_Hf": 0.57}, "V": {"effective_coordination_number": 4.3, "oxygen_bond_angstrom": 1.742, "share_of_its_oxygens_on_Si": 0.11, "share_of_its_oxygens_on_Hf": 0.67}}, "Si_O_Si_bridges": 44, "oxygens_on_one_Si": 8, "O_O_bonds": 0}, "structure_from_the_learned_potentials": {"cell_angstrom": [10.5, 10.5, 30.0], "elements": "O O Si O Si Si Si O O O O Si O O O O O O O Si O Si O Si O Si Si O O Si O Si O O O O O Si O O Si O Si Si O O Si O O O O Si Si O O O Si O Si O O O O O O O O Si O Si Si O Hf O O Hf O Hf O O Hf O Hf O O O O O Hf Hf O O Hf O O O O Hf O O Hf O O O O O O O Hf Hf O O O O Hf O Hf O Hf Hf O O Hf Hf Hf O O Hf O O Hf O Hf O O O O Hf O Hf O O O O V O O V Sc O O Sc O Sc O O Sc O O Sc O O O Sc O O", "tags": "0111000110110110100101010110110110111100010001011111101100011000100111012211111112222121122112112121121111221221212222211222112122222111221121211111111111111111111111", "positions_angstrom": [[1.367, 3.552, 9.521], [1.649, 4.862, 11.8], [6.977, 4.713, 10.028], [4.59, 3.833, 12.985], [2.68, 0.043, 7.726], [1.785, 3.06, 8.024], [7.221, 2.867, 6.409], [3.727, 8.548, 11.213], [8.83, 8.726, 11.149], [1.906, 1.447, 7.958], [6.672, 9.585, 12.119], [3.844, 7.951, 12.7], [5.672, 4.278, 9.113], [7.98, 8.187, 16.326], [4.238, 6.411, 12.495], [3.459, 10.0, 9.072], [4.099, 1.232, 13.505], [0.466, 3.497, 7.099], [2.461, 7.602, 9.051], [0.897, 2.433, 13.808], [6.526, 1.433, 6.008], [0.95, 8.269, 13.829], [8.234, 2.994, 7.762], [7.766, 9.918, 10.994], [9.153, 5.465, 7.032], [5.325, 5.246, 12.726], [7.472, 2.291, 11.595], [6.089, 9.77, 7.242], [8.281, 0.925, 11.266], [6.583, 8.905, 13.588], [8.081, 5.749, 9.35], [10.408, 8.575, 11.149], [1.001, 2.432, 12.176], [5.876, 3.805, 6.622], [2.056, 2.977, 14.794], [0.335, 7.011, 11.067], [6.359, 5.279, 11.472], [1.848, 3.363, 11.111], [10.291, 7.312, 8.345], [7.688, 7.738, 7.82], [4.943, 3.433, 7.933], [0.342, 1.0, 14.262], [8.811, 6.591, 8.152], [9.366, 3.856, 6.879], [3.839, 0.305, 6.578], [2.526, 8.182, 13.579], [5.399, 0.698, 6.974], [3.323, 2.668, 11.178], [9.512, 5.009, 12.191], [8.355, 5.073, 14.618], [4.919, 8.727, 13.638], [0.392, 5.838, 12.152], [8.935, 4.178, 13.482], [5.242, 8.067, 9.032], [7.768, 3.368, 10.437], [10.333, 3.646, 14.199], [3.756, 8.474, 9.603], [8.5, 3.417, 5.49], [6.584, 8.789, 8.41], [5.88, 1.989, 11.677], [0.545, 6.624, 13.648], [1.533, 9.385, 7.429], [3.312, 3.668, 7.722], [7.314, 9.8, 9.458], [9.168, 0.266, 16.206], [0.505, 9.265, 9.822], [5.182, 1.82, 8.165], [0.177, 0.202, 15.669], [8.031, 2.932, 12.99], [4.438, 2.32, 12.376], [1.046, 8.33, 8.608], [0.382, 9.128, 12.586], [8.51, 9.697, 22.976], [5.012, 0.632, 24.503], [3.342, 9.315, 18.778], [4.97, 0.087, 18.86], [8.519, 1.648, 20.756], [5.101, 5.363, 19.088], [8.424, 9.561, 20.846], [4.988, 9.42, 20.801], [10.328, 2.66, 20.456], [10.258, 5.565, 22.694], [1.506, 4.446, 22.98], [3.26, 0.309, 22.691], [3.258, 5.556, 22.685], [7.347, 0.949, 18.633], [10.26, 0.314, 22.683], [8.437, 4.194, 20.882], [1.476, 5.186, 19.075], [6.76, 7.032, 24.076], [1.508, 0.631, 24.504], [3.408, 9.184, 15.964], [7.399, 9.983, 16.811], [1.506, 3.073, 24.454], [1.033, 6.799, 16.37], [1.626, 1.642, 20.477], [5.005, 3.074, 24.458], [8.513, 5.425, 19.117], [3.258, 3.03, 22.498], [1.478, 4.174, 17.162], [6.841, 2.804, 20.408], [8.507, 5.884, 24.51], [3.243, 1.436, 18.51], [3.185, 6.656, 18.536], [1.47, 9.414, 20.776], [3.359, 4.102, 18.898], [10.259, 8.287, 22.497], [6.759, 8.286, 22.493], [6.704, 8.028, 20.309], [10.26, 7.035, 24.082], [5.009, 5.883, 24.499], [4.913, 6.846, 20.528], [10.26, 3.038, 22.496], [6.771, 4.026, 18.847], [3.26, 7.029, 24.073], [3.259, 8.282, 22.489], [10.261, 1.781, 24.078], [6.761, 0.313, 22.686], [6.76, 1.779, 24.081], [3.352, 2.709, 20.345], [10.193, 0.994, 19.092], [8.51, 0.631, 24.504], [1.509, 9.696, 22.975], [3.26, 1.779, 24.082], [10.428, 7.989, 20.331], [5.072, 4.134, 20.832], [8.509, 8.326, 24.449], [3.261, 8.021, 20.399], [5.008, 8.324, 24.447], [8.511, 3.073, 24.452], [5.009, 4.441, 22.979], [6.76, 5.56, 22.688], [8.51, 4.448, 22.981], [0.474, 9.066, 15.195], [6.766, 6.518, 18.971], [3.16, 5.619, 15.315], [1.512, 8.325, 24.448], [5.011, 9.695, 22.975], [5.143, 1.612, 20.243], [2.466, 8.02, 17.171], [1.511, 5.884, 24.505], [6.347, 9.104, 18.599], [6.754, 3.034, 22.5], [0.903, 8.787, 18.202], [8.677, 0.212, 19.458], [8.676, 5.903, 17.132], [1.579, 6.822, 20.584], [4.625, 4.856, 15.601], [1.186, 5.018, 15.426], [5.798, 5.43, 14.308], [10.201, 4.015, 19.027], [7.332, 6.391, 15.585], [5.416, 5.662, 16.879], [1.618, 0.169, 18.952], [8.976, 9.272, 18.499], [7.337, 7.56, 13.849], [2.554, 2.54, 16.816], [5.449, 0.365, 16.88], [4.384, 3.276, 16.106], [4.592, 10.446, 15.041], [10.348, 6.54, 18.862], [1.56, 4.132, 20.815], [6.649, 10.019, 14.796], [9.784, 7.631, 17.146], [8.589, 7.024, 20.537], [1.289, 0.788, 16.727]]}, "structure_after_r2SCAN": {"cell_angstrom": [10.5, 10.5, 30.0], "elements": "O O Si O Si Si Si O O O O Si O O O O O O O Si O Si O Si O Si Si O O Si O Si O O O O O Si O O Si O Si Si O O Si O O O O Si Si O O O Si O Si O O O O O O O O Si O Si Si O Hf O O Hf O Hf O O Hf O Hf O O O O O Hf Hf O O Hf O O O O Hf O O Hf O O O O O O O Hf Hf O O O O Hf O Hf O Hf Hf O O Hf Hf Hf O O Hf O O Hf O Hf O O O O Hf O Hf O O O O V O O V Sc O O Sc O Sc O O Sc O O Sc O O O Sc O O", "tags": "0111000110110110100101010110110110111100010001011111101100011000100111012211111112222121122112112121121111221221212222211222112122222111221121211111111111111111111111", "positions_angstrom": [[1.367, 3.552, 9.521], [1.702, 4.85, 11.778], [7.014, 4.677, 9.99], [4.683, 3.788, 12.915], [2.68, 0.043, 7.726], [1.785, 3.06, 8.024], [7.221, 2.867, 6.409], [3.707, 8.548, 11.208], [8.852, 8.708, 11.158], [1.906, 1.447, 7.958], [6.641, 9.549, 12.021], [3.884, 7.873, 12.655], [5.672, 4.278, 9.113], [8.148, 8.185, 16.112], [4.297, 6.354, 12.36], [3.459, 10.0, 9.072], [4.145, 1.189, 13.359], [0.466, 3.497, 7.099], [2.461, 7.602, 9.051], [0.978, 2.376, 13.699], [6.526, 1.433, 6.008], [1.006, 8.171, 13.798], [8.234, 2.994, 7.762], [7.793, 9.898, 10.974], [9.153, 5.465, 7.032], [5.392, 5.21, 12.638], [7.511, 2.253, 11.516], [6.089, 9.77, 7.242], [8.338, 0.889, 11.244], [6.628, 8.832, 13.472], [8.081, 5.749, 9.35], [10.426, 8.541, 11.138], [1.056, 2.389, 12.072], [5.876, 3.805, 6.622], [2.149, 2.949, 14.644], [0.322, 6.97, 11.006], [6.454, 5.247, 11.43], [1.9, 3.362, 11.07], [10.291, 7.312, 8.345], [7.688, 7.738, 7.82], [4.943, 3.433, 7.933], [0.48, 0.917, 14.116], [8.811, 6.591, 8.152], [9.366, 3.856, 6.879], [3.839, 0.305, 6.578], [2.574, 8.014, 13.559], [5.399, 0.698, 6.974], [3.382, 2.692, 11.088], [9.568, 4.9, 12.084], [8.432, 5.027, 14.5], [4.973, 8.629, 13.585], [0.406, 5.789, 12.079], [8.991, 4.098, 13.393], [5.242, 8.067, 9.032], [7.814, 3.327, 10.358], [10.379, 3.544, 14.11], [3.756, 8.474, 9.603], [8.5, 3.417, 5.49], [6.584, 8.789, 8.41], [5.921, 1.952, 11.544], [0.524, 6.559, 13.576], [1.533, 9.385, 7.429], [3.312, 3.668, 7.722], [7.314, 9.8, 9.458], [9.282, 0.309, 16.054], [0.505, 9.265, 9.822], [5.182, 1.82, 8.165], [0.292, 0.186, 15.553], [8.036, 2.885, 12.921], [4.496, 2.297, 12.264], [1.046, 8.33, 8.608], [0.464, 9.049, 12.56], [8.697, 9.696, 22.746], [5.199, 0.631, 24.273], [3.503, 9.314, 18.574], [5.126, 0.093, 18.67], [8.689, 1.625, 20.553], [5.28, 5.356, 18.881], [8.606, 9.557, 20.622], [5.172, 9.423, 20.575], [10.493, 2.65, 20.239], [10.444, 5.564, 22.464], [1.692, 4.445, 22.75], [3.447, 0.308, 22.461], [3.445, 5.555, 22.455], [7.494, 0.96, 18.443], [10.447, 0.313, 22.453], [8.618, 4.177, 20.654], [1.643, 5.19, 18.868], [6.947, 7.031, 23.846], [1.695, 0.63, 24.274], [3.512, 9.23, 15.803], [7.533, 9.968, 16.633], [1.692, 3.072, 24.224], [1.2, 6.788, 16.166], [1.795, 1.646, 20.271], [5.192, 3.073, 24.228], [8.688, 5.416, 18.906], [3.444, 3.029, 22.268], [1.616, 4.157, 16.987], [7.016, 2.792, 20.184], [8.694, 5.884, 24.28], [3.405, 1.429, 18.32], [3.33, 6.657, 18.328], [1.648, 9.418, 20.56], [3.537, 4.093, 18.663], [10.445, 8.286, 22.267], [6.946, 8.285, 22.263], [6.89, 8.021, 20.077], [10.446, 7.034, 23.852], [5.196, 5.882, 24.269], [5.091, 6.85, 20.303], [10.447, 3.037, 22.266], [6.952, 4.019, 18.626], [3.447, 7.028, 23.843], [3.446, 8.281, 22.259], [10.447, 1.78, 23.848], [6.948, 0.312, 22.456], [6.947, 1.778, 23.851], [3.524, 2.717, 20.126], [10.352, 0.985, 18.88], [8.697, 0.63, 24.274], [1.696, 9.695, 22.745], [3.446, 1.778, 23.852], [10.613, 7.988, 20.109], [5.253, 4.131, 20.607], [8.695, 8.325, 24.22], [3.441, 8.01, 20.187], [5.195, 8.323, 24.217], [8.698, 3.072, 24.222], [5.195, 4.44, 22.749], [6.947, 5.56, 22.458], [8.696, 4.447, 22.752], [0.551, 9.029, 15.142], [6.94, 6.516, 18.745], [3.281, 5.52, 15.118], [1.698, 8.324, 24.218], [5.197, 9.694, 22.745], [5.313, 1.619, 20.039], [2.602, 8.032, 16.996], [1.698, 5.883, 24.275], [6.503, 9.099, 18.367], [6.941, 3.033, 22.271], [1.049, 8.773, 18.037], [8.833, 0.222, 19.248], [8.856, 5.903, 16.93], [1.757, 6.824, 20.381], [4.742, 4.787, 15.446], [1.28, 4.976, 15.269], [5.906, 5.413, 14.188], [10.372, 4.001, 18.815], [7.45, 6.374, 15.456], [5.521, 5.632, 16.716], [1.782, 0.164, 18.774], [9.113, 9.266, 18.282], [7.408, 7.499, 13.682], [2.699, 2.528, 16.654], [5.598, 0.395, 16.702], [4.53, 3.195, 15.924], [4.713, 10.459, 14.901], [10.527, 6.526, 18.656], [1.743, 4.13, 20.589], [6.747, 9.966, 14.646], [9.932, 7.641, 16.951], [8.766, 7.03, 20.304], [1.424, 0.768, 16.58]]}, "run_times": ["melt and quench of 2 cells with the learned potential PET-MAD, 64 runs (166 atoms): 2,687 to 6,491 s each on 4 vCPUs (AMD EPYC, Intel Xeon).", "r²SCAN relaxation, 128 runs (166 atoms): 112 to 1,077 s each on 16 vCPUs (AMD EPYC, Intel Xeon).", "HSE06 single point, 4 runs (166 atoms): 555 to 1,062 s each on 16 vCPUs (AMD EPYC, Intel Xeon)."]}